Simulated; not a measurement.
{"formula": "Yb2Sn", "space_group": "P6_3/mmc", "property": "Bader charges", "method": {"name": "r²SCAN, with Bader's analysis of the density", "program": "our DFT code", "known_error": "In our tests on over 100 crystals, our DFT code's and VASP's mean charges of an element differed by 0.01 e in the median, and by about 0.3 e at most, in perchlorates, where our DFT code's match a calculation with all the electrons."}, "notes": ["Sites are numbered by element in the order of the structure's list, and are given only where an element's atoms differ by 0.05 e or more.", "A Bader charge is not an oxidation state: in a salt it's usually smaller, and in an alloy it also counts how the atoms share the space.", "Our own script averages the atoms' charges, and gives any maximum of the density on a bond between two like atoms of a non-metal or metalloid to those atoms.", "Electrons between the atoms, as in an electride, count as an atom's unless the density has a maximum there.", "The values leave out spin–orbit coupling.", "The remaining notes are on the crystal's structure and ground state.", "r²SCAN binds trivalent Yb too weakly, by about 0.6 eV for each Yb atom beyond its usual error, and divalent YbCl₂ by 0.4, in our tests against measurement. It also puts Yb's filled 4f levels too high, which narrows the gap of a compound of divalent Yb or closes it."], "caution": "The crystal's structure or ground state is in some doubt; see the notes after the results.", "values": {"mean_charges_e": {"Yb": 1.1, "Sn": -2.2}, "charges_of_unlike_sites_e": {"Yb1": 1.05, "Yb2": 1.14}, "mean_basin_volumes_Å3": {"Yb": 20.0, "Sn": 43.9}}, "structure": {"cell": {"a": 5.323, "c": 6.847}, "sites": [["Yb", "2a", 0, 0, 0], ["Yb", "2c", "1/3", "2/3", 0.25], ["Sn", "2d", "1/3", "2/3", 0.75]], "relaxed_in": "r²SCAN", "starting_structure": "a measured one from the Crystallography Open Database"}, "ground_state": {"method": "r²SCAN", "program": "our DFT code", "energy_above_hull_meV_per_atom": 0, "magnetic_order": "none"}, "notes_on_the_results": {"notes": ["The remaining notes are on the crystal's structure and ground state.", "One compound that might be among its lowest competing phases, Yb₅Sn₃ (from the Materials Project, space group P6_3/mcm, with 16 atoms in its primitive cell), went uncalculated, so the energy above the hull may be too low.", "Learned potentials relaxed some other structures of this formula and put them higher, and DFT didn't calculate them, so one may still be lower.", "Spin–orbit coupling takes the ground state's density of states at the Fermi level from 0.73 to 7.49 per eV per atom. So large a change may come from a sharp peak, and is then unreliable."]}, "run_times": {"this_property": ["Our DFT code, r²SCAN single point with Bader charges (6 atoms, 800 k-points): 29 s on 4 vCPUs (AMD EPYC)."]}}